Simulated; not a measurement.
{"formula": "Ca3Al2N4", "space_group": "Pnnm", "property": "spin–orbit splittings at the band edges", "method": {"name": "r²SCAN with spin–orbit coupling", "program": "dft", "known_error": "In our tests on 11 semiconductors with no atom heavier than tellurium, r²SCAN's split-off energies were typically 5% under the measured ones (in Carrier and Wei, arXiv:cond-mat/0403409), while its gaps are usually too narrow, and its spin splittings have had only one test against measurement (Sakano et al., arXiv:1205.3005)."}, "notes": ["The bands, and so the gap, were made self-consistent with spin–orbit coupling, with no atom moved.", "The crystal has an inversion, which with time reversal keeps every level twofold, so no band's spins are split.", "Coordinates of k are in the reciprocal axes of the conventional cell.", "The remaining notes are on the crystal's structure and ground state.", "The gap in r²SCAN is typically 20 to 30% too narrow, by our tests."], "values": {"r²SCAN_gap_without_the_coupling_eV": 2.19, "r²SCAN_gap_with_the_coupling_eV": 2.19, "valence_top_at": "near k = (0.42, 0, 0)", "conduction_bottom_at": "Γ", "valence_spin_splitting_meV": 0, "valence_spin_splitting_coefficient_α_eV_Å": 0, "conduction_spin_splitting_meV": 0, "conduction_spin_splitting_coefficient_α_eV_Å": 0}, "structure": {"cell": {"a": 5.841, "b": 12.807, "c": 3.258}, "sites": [["Ca", "2a", 0, 0, 0], ["Ca", "4g", 0.2843, 0.2004, 0], ["Al", "4g", 0.1136, 0.4186, 0], ["N", "4g", 0.2126, 0.5599, 0], ["N", "4g", 0.2979, 0.8435, 0]], "relaxed_in": "r²SCAN", "starting_structure": "a calculated one from the Alexandria database"}, "ground_state": {"method": "r²SCAN", "program": "dft", "energy_above_hull_meV_per_atom": 33, "magnetic_order": "none"}, "notes_on_the_results": {"notes": ["Without the coupling, neither edge is a threefold level that lies clear of the other bands, so no split-off energy is given.", "The remaining notes are on the crystal's structure and ground state.", "The crystal lies 33 meV per atom above another structure of this formula, a measured one (COD 4321678) in space group P2_12_12_1."]}, "run_times": {"this_property": ["r²SCAN+SOC single point with band energies (18 atoms, 40 k-points, with a search for the band edges over many further k-points): 10 s on 16 vCPUs (AMD EPYC)."]}}